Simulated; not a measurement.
{"formula": "SrMn2O6", "space_group": "P-31m", "property": "magnetic ground state among collinear orders", "method": {"name": "r²SCAN+U (U = 1.7 eV on Mn)", "program": "dft", "known_error": "On oxides and halides with a U in our tests, it told rightly whether a magnet has a net moment or is an antiferromagnet in 158 of 184, missed measured ordered moments by 0.3 μB on average, and gave an order to 10 of 11 that really have none. Its competing phases and elements may have used any of our builds. Put on one zero, their energies agreed within 0.13 meV per atom in nine of ten, but about one magnetic run in fifty ended in another state."}, "notes": ["The moments are spins alone, and a site's is that within a sphere whose radius is about 0.4 of its atom's shortest bond.", "The polarisation is averaged over about 0.1 eV."], "caution": "Some of these results are doubtful; see the notes after them.", "structure": {"cell": {"a": 4.909, "c": 5.413}, "sites": [["Sr", "1a", 0, 0, 0], ["Mn", "2d", "1/3", "2/3", 0.5], ["O", "6k", 0.3866, 0, 0.3046]], "relaxed_in": "r²SCAN+U (U = 1.7 eV on Mn)", "starting_structure": "a calculated one from the Open Quantum Materials Database"}, "values": {"magnetic_order": "ferromagnetic", "kind_of_order_is_decided_in_this_method": true, "net_moment_μB_per_formula_unit": 4.0, "magnetisation_T": 0.41, "site_moments_μB": {"Mn": 2.31, "O": -0.2}, "spin_polarisation_at_fermi_level_percent": 100, "whole_band_gap_of_the_insulating_spin_eV": 3.36, "list_of_orders": [{"order": "parallel spins", "energy_meV_per_magnetic_atom": 0}, {"order": "spins opposed in none of the Mn–Mn pairs at 2.83 Å and half at 5.41 Å", "energy_meV_per_magnetic_atom": 7.1}, {"order": "spins opposed in none of the Mn–Mn pairs at 2.83 Å and all at 5.41 Å", "energy_meV_per_magnetic_atom": 17.1}, {"order": "spins opposed in 1/3 of the Mn–Mn pairs at 2.83 Å and all at 5.41 Å", "energy_meV_per_magnetic_atom": 88}, {"order": "spins opposed in all of the Mn–Mn pairs at 2.83 Å and none at 5.41 Å", "energy_meV_per_magnetic_atom": 156}]}, "ground_state": {"method": "r²SCAN+U", "program": "dft", "energy_above_hull_meV_per_atom": 164}, "notes_on_the_results": {"notes": ["By their coarse meshes of k-points, the list's energies can be several meV off.", "This is the lowest state found from 15 collinear starts. The list's distances and energies, per Mn, are from rougher runs with fewer k-points, on the structure relaxed from parallel spins. With the two compared states relaxed and with the full k-points, the best other state (spins opposed in 2/3 of the pairs at 2.83 Å and all at 5.41 Å) lies 5.9 meV per Mn higher. The gap depends on the magnetic order: on the k-points of the final runs in r²SCAN+U, an order with opposed spins at +5.9 meV per Mn has a gap of about 0.6 eV, where the given order has none. The list leaves out further states, from +92 up.", "The best other state, which lay at +127 meV per Mn in the rougher runs, has relaxed into a structure that differs from the ground state's by a strain of up to 5.3% and shifts of up to 0.25 Å. A start with parallel spins that is relaxed from there reaches no clearly lower form.", "The Mn ions lie on a symmetry axis and, by a rough count from the net moment, may have their d level partly filled, and no run started from a Jahn–Teller distortion that alternates from ion to ion. So r²SCAN+U could have missed a gap that needs such a distortion, or an order of the orbitals or charges.", "The electrons with a U may settle in several states, and this is the lowest that a search found in this cell.", "It is a half-metal, with its gap in the minority spin.", "The crystal comes out as a metal with its U, which suits insulators: a U favours moments, and an order of charges or orbitals that would open a gap can be missed."]}}